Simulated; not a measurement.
{"formula": "ZnCO3", "space_group": "R-3c", "property": "point defect", "of": {"defect": "interstitial Li"}, "method": {"name": "HSE06 supercell at one k-point, with the atoms held where r²SCAN left them after a search in PBEsol, and corrected for its size", "program": "VASP 6.6.1, with our DFT code for the band gap and the permittivities, and pydefect 0.10.1 for the correction", "known_error": "This sort of defect wasn't checked systematically, but donors' levels deeper than 0.1 eV were 0.3 eV from measured ones on average, and anion vacancies' 0.5 eV."}, "notes": ["Charges from +1 to −1 were calculated, in a supercell of 110 atoms whose images lie 10.3 Å apart. There, at one mean-value k-point, away from Γ, VASP relaxed seven defect structures with PBEsol, and then, with r²SCAN, the best at each charge that the defect held. A relaxation stops, often at its first step in the second functional, once it is predicted to gain under 4 meV more in the first or 8 meV in the second, and that gain is counted. One that runs out of steps may have up to 50 meV left. The size correction (after Kumagai and Oba) uses a static permittivity of 8.9 to 10.1 by axis.", "Only its likeliest places were calculated, so a lower one may have been missed. Only the nearest neighbours are listed, so longer bonds may be left out.", "The remaining notes are on the crystal's structure and ground state.", "The gap in r²SCAN is typically 20 to 30% too narrow, by our tests."], "caution": "Some of these results are doubtful; see the notes after them.", "values": {"host_band_gap_eV": 5.83, "stable_charges": [1, 0], "further_charges_may_be_stable": true, "transition_levels": [{"charges": "+1/0", "above_valence_band_eV": 4.64, "below_conduction_band_eV": 1.19}]}, "structure": {"cell": {"a": 4.65, "c": 14.959}, "sites": [["Zn", "6b", 0, 0, 0], ["C", "6a", 0, 0, 0.25], ["O", "18e", 0.2763, 0, 0.25]], "relaxed_in": "r²SCAN", "starting_structure": "a measured one from the Crystallography Open Database"}, "ground_state": {"method": "r²SCAN", "program": "our DFT code", "energy_above_hull_meV_per_atom": 0, "magnetic_order": "none"}, "notes_on_the_results": {"notes": ["VASP then ran HSE06 on three of the defect's structures and on the perfect cell, with the atoms held. Those are the states that were stable in r²SCAN or might become so, and the hybrid hasn't tested any other charge. The valence-band top is the perfect cell's highest level, moved by r²SCAN's step from its k-point to the true top, and the gap of 5.8 eV is HSE06's by our DFT code.", "The study in r²SCAN has these doubts. A charge more negative than 0 would be unusual for this defect, and isn't counted. Whether a charge more negative than 0 is stable isn't known, since that turns on an energy that this method can't give. The hybrid ran only on its structures, so a level beside a charge of −1 isn't settled here either.", "As the Fermi level rises through the gap, the defect's charge seems to go from +1 to 0, then −1. (+1/0) lies 4.64 eV above the valence-band top and 1.19 eV below the conduction-band bottom. (0/−1) isn't settled, and came out 4.81 eV above the valence-band top and 1.01 eV below the conduction-band bottom.", "Counting from the valence-band top, the study from r²SCAN's energies, in the same gap, has (+1/0) at 4.48 eV; (0/−1) at 4.79 eV. Not all of that study's levels are settled.", "At a charge of +1, it has 3 O at 1.83 Å and 1 C at 1.96 Å. At a charge of 0, with one unpaired electron and 60% of the atoms' spin on one C, it has 6 O at 1.91 to 2.08 Å and 1 C at 1.99 Å. At a charge of −1, it has 6 O at 1.94 to 2.02 Å and 1 C at 2.08 Å, and one Zn atom has moved 1.1 Å towards it.", "At a charge of −1 the defect has more electrons than its kind usually holds. The extra electrons may be trapped on the host's atoms beside it, and no run shows whether they would be lower if trapped far away.", "HSE06 often makes so wide a gap too narrow, by a few tenths of an eV or, in the widest, by over 2 eV, so levels may lie further from one edge or both than is given, and one just inside the true gap may be missed.", "The remaining notes are on the crystal's structure and ground state.", "Learned potentials relaxed some other structures of this formula and put them higher, and DFT didn't calculate them, so one may still be lower."]}, "run_times": {"this_property": ["Our DFT code, r²SCAN single point (10 atoms, 100 k-points): 6 s on 4 vCPUs (AMD EPYC).", "Our DFT code, HSE06 single point with band energies (10 atoms, 4×4×4 k-mesh, bands at 2 k-points): 12 s on 16 vCPUs (AMD EPYC).", "Our DFT code, r²SCAN single point with band energies (10 atoms, 200 k-points, bands at 4 k-points): 6 s on 4 vCPUs (AMD EPYC).", "Our DFT code, r²SCAN DFPT Γ-point phonons, permittivity and Born charges with their ground state (10 atoms, 100 k-points, further k-points of its own for the field's response): 12 s on 16 vCPUs (AMD EPYC).", "pydefect, finite-size charge corrections, 9 runs: 2 s each on 4 vCPUs, summing to 18 s.", "Its runs, timed or not, include those on the perfect crystal, and the semilocal search for the defect's structures."]}}